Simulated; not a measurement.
{"formula": "In6S7", "space_group": "P2_1/m", "property": "relaxed structure and ground state", "method": {"name": "HSEsol", "program": "dft", "in_general": "The crystal is relaxed with density functional theory in a plane-wave PAW code, using HSEsol, a hybrid of PBEsol with a quarter of exact exchange at short range, with spin. DFT starts from a learned potential's guess (PET-MAD or PET-OMat) where that lies near the starting structure, and from the starting structure too where the guess goes far. A few collinear magnetic orders are tried wherever a moment survives, and the relaxation keeps the starting symmetry unless such an order lowers it. All this is at 0 K, for perfectly ordered crystals, without zero-point energy, spin–orbit coupling, a Hubbard U or long-range dispersion forces. Here r²SCAN relaxes each crystal first and searches its magnetic orders. HSEsol then relaxes it again on a coarser k-mesh, and its energy is corrected to the usual mesh by the change that r²SCAN shows between the two. In HSE06, where we tested it, that leaves an error of about 2 meV per atom in an insulator, and up to 20 in a metal. Where both functionals give a crystal no moments and a gap of over 0.15 eV, and r²SCAN shows that the coarser mesh displaces its structure, that is corrected in the same way.", "caveats": ["HSEsol keeps HSE06's screening length, which HSE06's authors chose partly by its agreement with 13 solids' measured band gaps, and this crystal may have been among them."]}, "values": {"volume_Å3_per_atom": 22.54, "density_g_per_cm3": 5.17, "formation_energy_eV_per_atom": -0.638, "band_gap_eV": 0.67, "least_direct_gap_eV": 0.67, "magnetic_order": "none"}, "structure": {"cell": {"a": 9.047, "b": 3.864, "c": 17.132, "beta": 101.85}, "sites": [["In", "2e", 0.0233, 0.25, 0.1042], ["In", "2e", 0.0683, 0.25, 0.6235], ["In", "2e", 0.3268, 0.25, 0.9687], ["In", "2e", 0.4693, 0.25, 0.7758], ["In", "2e", 0.6455, 0.25, 0.4532], ["In", "2e", 0.815, 0.25, 0.6882], ["S", "2e", 0.1166, 0.25, 0.8471], ["S", "2e", 0.1656, 0.25, 0.4963], ["S", "2e", 0.2412, 0.25, 0.2276], ["S", "2e", 0.5367, 0.25, 0.0898], ["S", "2e", 0.557, 0.25, 0.5898], ["S", "2e", 0.7532, 0.25, 0.3242], ["S", "2e", 0.8321, 0.25, 0.9681]], "relaxed_in": "HSEsol", "starting_structure": "a measured one from the Crystallography Open Database", "before_relaxation": {"space_group": "P2_1/m", "cell": {"a": 9.09, "b": 3.887, "c": 17.192, "beta": 101.95}, "sites": [["In", "2e", 0.0213, 0.25, 0.1044], ["In", "2e", 0.0662, 0.25, 0.6214], ["In", "2e", 0.3281, 0.25, 0.9682], ["In", "2e", 0.4704, 0.25, 0.7747], ["In", "2e", 0.6447, 0.25, 0.4535], ["In", "2e", 0.8181, 0.25, 0.6889], ["S", "2e", 0.1174, 0.25, 0.8461], ["S", "2e", 0.1654, 0.25, 0.4947], ["S", "2e", 0.2403, 0.25, 0.2283], ["S", "2e", 0.5359, 0.25, 0.0895], ["S", "2e", 0.5562, 0.25, 0.5906], ["S", "2e", 0.7563, 0.25, 0.3257], ["S", "2e", 0.8311, 0.25, 0.9675]]}}, "measured": ["Measured at an unlisted temperature: a = 9.090 Å, b = 3.887 Å, c = 17.192 Å and β = 101.95° (Hogg and Duffin, Acta Crystallographica 23, 111, 1967; COD 2310405). The relaxed volume is 1.4% smaller. In the measured cell, the relaxed fractional coordinates put every atom within 0.04 Å of its measured place."], "notes_on_the_results": {"notes": ["Relaxed In₆S₇: space group P2_1/m, 26 atoms in the primitive cell, 22.54 Å³ per atom, 5.17 g/cm³", "Neighbours: In1, In3 and In5 have 6 S at 2.51 to 2.76 Å [InS₆ octahedron, uneven bonds, angles 84 to 99°]. In2 has 5 S (1 at 2.51, 2 at 2.56 and 2 at 3.26 Å) and 1 In at 2.74 Å [1 more S at 3.77 Å]. In4 has 7 S at 3.02 to 3.44 Å [1 more S at 3.64 Å]. In6 has 3 S (2 at 2.52 and 1 at 2.58 Å) and 1 In at 2.74 Å [InS₃, with angles of 96 and 100°]. S1 has 3 In (1 at 2.52 and 2 at 2.54 Å). S2 and S3 have 5 In (3 at 2.51 to 2.61 and 2 at 3.26 to 3.27 Å). S4 and S6 have 5 In (3 at 2.51 to 2.60 and 2 at 3.02 to 3.05 Å). S5 has 5 In (4 at 2.58 to 2.66 and 1 at 3.44 Å). S7 has 5 In (1 at 2.60 and 4 at 2.76 Å).", "Formation energy: −0.638 eV per atom, from tetragonal In (space group I4/mmm) and orthorhombic S₈ (space group Fddd).", "Magnetism: no moments.", "r²SCAN had relaxed the crystal to 23.43 Å³ per atom.", "Band gap (HSEsol): 0.67 eV, direct, at the zone-boundary point k = (0, 0, 0.5). On this structure r²SCAN's gap is 0.39 eV, and direct. Here k is in the reciprocal axes of the conventional cell."]}, "run_times": {"this_calculation": ["The learned potential PET-MAD, first guess at the structure, which DFT may not use (26 atoms): 12 s on 4 vCPUs (Intel Xeon).", "r²SCAN single point, 2 runs (26 atoms): 10 s (16 k-points, spin-polarised) and 38 s (96 k-points) on 16 vCPUs.", "r²SCAN single point (26 atoms, 18 k-points): 10 s on 4 vCPUs (AMD EPYC).", "r²SCAN relaxation, 2 runs (26 atoms): 17 s (72 k-points, 2 steps) and 21 s (36 k-points, 8 steps) on 16 vCPUs (AMD EPYC).", "HSEsol relaxation (26 atoms, 18 k-points, 8 steps): 8.8 min on 32 vCPUs (AMD EPYC).", "r²SCAN single point with band energies, 2 runs (26 atoms, 48 k-points): 28 s (bands at 18 k-points) and 59 s (bands at 81 k-points) on 16 vCPUs (Intel Xeon).", "HSEsol single point with band energies (26 atoms, 30 k-points, bands at 2 k-points): 5.7 min on 32 vCPUs (Intel Xeon).", "Together these used 8.5 vCPU-hours."]}}